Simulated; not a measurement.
{"material": "amorphous Ga₀.₈Hf₀.₂O₁.₆ on Ge", "family": "amorphous insulators on silicon, germanium and other cubic channels", "design": {"channel": "Ge", "host": "Ga", "guest": "Hf", "share": 0.2, "nitrogen": 0}, "what": "one cell of amorphous Ga₀.₈Hf₀.₂O₁.₆", "formula": "Ga36Hf9O72", "method": "Quenched from the melt with the learned potential PET-MAD, which also gave the vibrations, and relaxed with its cell in r²SCAN (our DFT code). The gap with vibrations is from one snapshot, so its difference from the gap at rest is noisy. A gap is at Γ. It passes over one filled level for every 20 anions, and up to as many empty ones that are spread over fewer than ten atoms. The optical permittivity is from r²SCAN in VASP.", "check_against_measurements": {"summary": "This method failed its check, against internal photoemission from one group on 12 channels and photoemission from seven groups on silicon. Between channels, a change in the insulator's conduction edge over the channel's valence edge was 0.68 eV off (root mean square), where 0.5 was allowed and predicting no change gives 0.70. A change of insulator was 0.69 eV off for electrons, against 0.64, and 0.87 for holes, against 0.92. Without silica, both were about twice as far off as predicting no change. Against internal photoemission, the conduction edges of insulators other than silica lay 0.5 eV too low on silicon, on average, and 0.5 eV too high on germanium. Barriers for holes were 0.7 eV too high on average, and Al₂O₃'s and HfO₂'s on silicon 0.9 to 2.3 eV too high. Nine of the alloy channels weren't compared, SiGe among them. The channel's gap, which the barrier for electrons subtracts, is unchecked, as are the density, the permittivity and the bonds.", "properties": {}}, "caveats": ["By our own rule, a cell is partly crystallised if its cations' strongest Bragg peak is over half a perfect crystal's. Glassy ones have 0.15 to 0.4 of it, and some lie between.", "The hybrid's gaps of these glasses can miss those of real films by about 2 eV either way. Silica's is 9.9 eV against a measured 8.9 (Afanas'ev and Stesmans, 2000)."], "quench_ps": 14.4, "partly_crystallised": false, "density_g_cm3": 6.096, "optical_permittivity_zz": 3.611, "gap_ev": {"r2scan": 2.966, "hse06": 4.11, "dielectric_dependent_pbe0": 5.12, "dielectric_dependent_pbe0_with_vibrations": 4.908}, "cations": {"Ga": {"anions_around": 4.417, "median_bond_angstrom": 1.882}, "Hf": {"anions_around": 6.556, "median_bond_angstrom": 2.115}}, "largest_force_left_ev_angstrom": 0.019, "structure_from_learned_potential": {"lattice_angstrom": [[11.302, 0.0, 0.0], [0.0, 11.302, 0.0], [0.0, 0.0, 11.302]], "sites_fractional": [["O", 0.3606, 0.9088, 0.9176], ["O", 0.3106, 0.4163, 0.7438], ["O", 0.1577, 0.8549, 0.0716], ["O", 0.3646, 0.678, 0.9207], ["O", 0.5313, 0.1183, 0.3629], ["O", 0.0182, 0.9058, 0.4977], ["O", 0.974, 0.4219, 0.0323], ["Ga", 0.5116, 0.9211, 0.0871], ["O", 0.6846, 0.5573, 0.6165], ["O", 0.9721, 0.9169, 0.906], ["O", 0.114, 0.1656, 0.2088], ["O", 0.5164, 0.285, 0.2017], ["O", 0.4053, 0.2644, 0.5516], ["O", 0.9494, 0.5209, 0.2431], ["Ga", 0.3591, 0.5375, 0.0168], ["O", 0.3374, 0.3912, 0.379], ["Ga", 0.3345, 0.6742, 0.535], ["Ga", 0.6233, 0.0353, 0.7012], ["O", 0.0809, 0.7922, 0.7084], ["Hf", 0.5089, 0.2872, 0.4049], ["O", 0.8089, 0.7523, 0.8629], ["Ga", 0.1743, 0.4391, 0.8249], ["Hf", 0.0873, 0.787, 0.3718], ["Ga", 0.0323, 0.524, 0.3845], ["Ga", 0.7421, 0.6289, 0.7732], ["O", 0.9535, 0.1865, 0.0189], ["Ga", 0.7188, 0.8695, 0.9347], ["O", 0.3644, 0.1736, 0.803], ["O", 0.8787, 0.6661, 0.6761], ["Ga", 0.673, 0.1427, 0.0219], ["Ga", 0.9216, 0.0723, 0.9091], ["Ga", 0.8718, 0.4018, 0.1622], ["O", 0.7431, 0.1381, 0.1693], ["O", 0.0464, 0.5315, 0.7848], ["Hf", 0.8415, 0.9564, 0.5158], ["Hf", 0.475, 0.7911, 0.8256], ["Ga", 0.9141, 0.1311, 0.1708], ["O", 0.7615, 0.033, 0.9408], ["O", 0.8165, 0.3541, 0.6801], ["O", 0.5576, 0.3804, 0.7445], ["Ga", 0.938, 0.5304, 0.9142], ["O", 0.4425, 0.8874, 0.4004], ["Ga", 0.155, 0.9142, 0.6005], ["O", 0.8464, 0.9377, 0.6887], ["O", 0.264, 0.0277, 0.5131], ["Ga", 0.4873, 0.7708, 0.2898], ["O", 0.1243, 0.2856, 0.8566], ["O", 0.6651, 0.2964, 0.9704], ["O", 0.798, 0.8344, 0.085], ["Ga", 0.334, 0.1342, 0.6278], ["Ga", 0.3148, 0.9854, 0.3625], ["Ga", 0.1619, 0.0094, 0.1527], ["Ga", 0.5301, 0.5299, 0.68], ["O", 0.3925, 0.6615, 0.3712], ["O", 0.4328, 0.7777, 0.6382], ["O", 0.5743, 0.8108, 0.9867], ["O", 0.9944, 0.6425, 0.4899], ["Ga", 0.7361, 0.4127, 0.5473], ["O", 0.1813, 0.9138, 0.2975], ["O", 0.1965, 0.5626, 0.5867], ["Ga", 0.8342, 0.1911, 0.6582], ["Ga", 0.4114, 0.1767, 0.1409], ["O", 0.6593, 0.29, 0.4893], ["O", 0.2171, 0.7868, 0.5077], ["O", 0.4611, 0.0288, 0.6537], ["O", 0.1761, 0.0846, 0.9958], ["Ga", 0.497, 0.9067, 0.5504], ["Ga", 0.6834, 0.5344, 0.3033], ["O", 0.1381, 0.6243, 0.3058], ["O", 0.7837, 0.4985, 0.8667], ["O", 0.6124, 0.9053, 0.7964], ["O", 0.7989, 0.5122, 0.4258], ["O", 0.0945, 0.3828, 0.4386], ["Hf", 0.27, 0.3968, 0.5497], ["O", 0.4642, 0.4232, 0.9547], ["Ga", 0.5669, 0.3966, 0.0887], ["O", 0.6398, 0.6915, 0.2778], ["Ga", 0.9286, 0.8274, 0.7676], ["O", 0.4155, 0.5309, 0.5709], ["O", 0.5568, 0.4625, 0.3668], ["Hf", 0.1424, 0.2686, 0.0393], ["O", 0.9526, 0.1445, 0.7641], ["O", 0.2048, 0.4636, 0.9829], ["O", 0.9176, 0.2752, 0.2576], ["Hf", 0.1049, 0.5497, 0.1328], ["O", 0.1904, 0.0313, 0.7323], ["Ga", 0.4196, 0.3254, 0.8306], ["O", 0.002, 0.6517, 0.0122], ["O", 0.6089, 0.9132, 0.2235], ["Ga", 0.8255, 0.6491, 0.5212], ["O", 0.6968, 0.1702, 0.7477], ["Ga", 0.2829, 0.0462, 0.8798], ["O", 0.7155, 0.4527, 0.1625], ["O", 0.189, 0.2451, 0.6137], ["O", 0.6535, 0.9603, 0.5538], ["O", 0.9868, 0.9878, 0.1501], ["O", 0.9507, 0.7783, 0.2501], ["O", 0.7914, 0.7834, 0.4444], ["Ga", 0.4109, 0.5152, 0.3039], ["Ga", 0.6584, 0.0611, 0.2899], ["Ga", 0.7046, 0.3462, 0.8138], ["Ga", 0.0618, 0.6377, 0.6499], ["O", 0.4645, 0.5234, 0.1501], ["Ga", 0.2948, 0.7773, 0.0399], ["O", 0.3162, 0.2578, 0.0435], ["O", 0.7957, 0.9837, 0.3348], ["Hf", 0.7722, 0.8206, 0.2627], ["O", 0.3283, 0.0595, 0.216], ["O", 0.8693, 0.1285, 0.5197], ["O", 0.4029, 0.8246, 0.158], ["Hf", 0.9778, 0.8274, 0.0643], ["Ga", 0.0801, 0.2912, 0.3045], ["O", 0.5753, 0.6415, 0.7934], ["O", 0.1478, 0.3862, 0.1881], ["Ga", 0.1068, 0.1797, 0.7344], ["O", 0.5209, 0.0801, 0.0496], ["O", 0.2595, 0.6333, 0.1159]]}, "structure_after_r2scan": {"lattice_angstrom": [[11.211, -0.17, -0.022], [-0.17, 11.393, -0.035], [-0.022, -0.035, 11.238]], "sites_fractional": [["O", 0.3564, 0.9061, 0.9133], ["O", 0.3116, 0.4165, 0.745], ["O", 0.1558, 0.8539, 0.0721], ["O", 0.3615, 0.6768, 0.9201], ["O", 0.5288, 0.1171, 0.3621], ["O", 0.0195, 0.9047, 0.4985], ["O", 0.9703, 0.4201, 0.0312], ["Ga", 0.511, 0.9216, 0.0866], ["O", 0.6822, 0.556, 0.6188], ["O", 0.9722, 0.9182, 0.9063], ["O", 0.1188, 0.1674, 0.2101], ["O", 0.5168, 0.2849, 0.2001], ["O", 0.4072, 0.2662, 0.5497], ["O", 0.95, 0.5156, 0.2454], ["Ga", 0.3607, 0.54, 0.0189], ["O", 0.3359, 0.3877, 0.3776], ["Ga", 0.3329, 0.6728, 0.5346], ["Ga", 0.6246, 0.0359, 0.7035], ["O", 0.0843, 0.7912, 0.711], ["Hf", 0.5096, 0.2863, 0.4016], ["O", 0.8068, 0.7532, 0.8658], ["Ga", 0.1737, 0.4389, 0.8249], ["Hf", 0.0869, 0.7869, 0.3717], ["Ga", 0.0323, 0.5244, 0.3884], ["Ga", 0.739, 0.6284, 0.7762], ["O", 0.9573, 0.1835, 0.0203], ["Ga", 0.7178, 0.8705, 0.9341], ["O", 0.3629, 0.1729, 0.8012], ["O", 0.879, 0.6672, 0.6797], ["Ga", 0.674, 0.1435, 0.0197], ["Ga", 0.9224, 0.0713, 0.9072], ["Ga", 0.8698, 0.3966, 0.163], ["O", 0.7426, 0.1363, 0.1688], ["O", 0.0467, 0.53, 0.7857], ["Hf", 0.8445, 0.9592, 0.5181], ["Hf", 0.472, 0.7894, 0.8237], ["Ga", 0.9145, 0.1272, 0.172], ["O", 0.7607, 0.0337, 0.9396], ["O", 0.817, 0.358, 0.6775], ["O", 0.5552, 0.3778, 0.744], ["Ga", 0.9364, 0.5281, 0.9144], ["O", 0.4416, 0.8864, 0.4002], ["Ga", 0.1574, 0.9129, 0.601], ["O", 0.8495, 0.935, 0.69], ["O", 0.2679, 0.027, 0.5133], ["Ga", 0.4853, 0.7715, 0.2883], ["O", 0.127, 0.2839, 0.8564], ["O", 0.6633, 0.2955, 0.9698], ["O", 0.7955, 0.8382, 0.0858], ["Ga", 0.3386, 0.1357, 0.6266], ["Ga", 0.3198, 0.9876, 0.3613], ["Ga", 0.1618, 0.0096, 0.154], ["Ga", 0.5257, 0.5261, 0.6828], ["O", 0.3936, 0.6601, 0.3722], ["O", 0.4313, 0.7784, 0.6377], ["O", 0.5713, 0.8116, 0.9866], ["O", 0.9948, 0.6434, 0.4926], ["Ga", 0.7339, 0.4162, 0.5462], ["O", 0.1814, 0.9157, 0.2992], ["O", 0.1963, 0.5618, 0.5875], ["Ga", 0.8362, 0.1978, 0.6563], ["Ga", 0.4121, 0.1754, 0.1344], ["O", 0.6635, 0.2898, 0.483], ["O", 0.2168, 0.7852, 0.5086], ["O", 0.4624, 0.0295, 0.6541], ["O", 0.1783, 0.0839, 0.9967], ["Ga", 0.4969, 0.9079, 0.5508], ["Ga", 0.6837, 0.5377, 0.302], ["O", 0.1374, 0.6262, 0.3065], ["O", 0.7805, 0.4981, 0.8664], ["O", 0.6122, 0.9044, 0.7947], ["O", 0.7979, 0.5173, 0.4263], ["O", 0.0947, 0.3851, 0.44], ["Hf", 0.2694, 0.3954, 0.5485], ["O", 0.4675, 0.4304, 0.9535], ["Ga", 0.5659, 0.3985, 0.0881], ["O", 0.6387, 0.692, 0.2766], ["Ga", 0.9299, 0.8253, 0.7673], ["O", 0.4144, 0.5308, 0.569], ["O", 0.5578, 0.4629, 0.3694], ["Hf", 0.1453, 0.2671, 0.0393], ["O", 0.9514, 0.1481, 0.7646], ["O", 0.2052, 0.4629, 0.9838], ["O", 0.9192, 0.2724, 0.2568], ["Hf", 0.1036, 0.5489, 0.1335], ["O", 0.1858, 0.0291, 0.7324], ["Ga", 0.4161, 0.3252, 0.8357], ["O", 0.0011, 0.6503, 0.0135], ["O", 0.6075, 0.9127, 0.2251], ["Ga", 0.8256, 0.653, 0.5231], ["O", 0.6985, 0.1733, 0.7476], ["Ga", 0.2815, 0.0431, 0.8782], ["O", 0.7155, 0.4529, 0.1629], ["O", 0.1899, 0.2423, 0.6112], ["O", 0.6555, 0.9642, 0.5536], ["O", 0.9873, 0.9863, 0.1514], ["O", 0.9481, 0.7764, 0.2492], ["O", 0.7917, 0.7858, 0.4469], ["Ga", 0.4118, 0.5139, 0.3073], ["Ga", 0.6583, 0.0608, 0.2923], ["Ga", 0.7025, 0.3454, 0.8123], ["Ga", 0.0641, 0.6375, 0.6525], ["O", 0.4651, 0.5228, 0.1528], ["Ga", 0.2911, 0.7766, 0.0382], ["O", 0.3223, 0.2603, 0.0358], ["O", 0.7973, 0.9864, 0.3355], ["Hf", 0.7716, 0.823, 0.2637], ["O", 0.3293, 0.0597, 0.2129], ["O", 0.8764, 0.1303, 0.5216], ["O", 0.3996, 0.826, 0.1579], ["Hf", 0.9751, 0.8252, 0.0625], ["Ga", 0.0824, 0.2927, 0.3046], ["O", 0.5714, 0.642, 0.7936], ["O", 0.1485, 0.3872, 0.1865], ["Ga", 0.1083, 0.1774, 0.7332], ["O", 0.5202, 0.0785, 0.0461], ["O", 0.2602, 0.634, 0.1175]]}, "run_times": ["r²SCAN and HSE06 on the channel's crystal in our DFT code (8 atoms): 44 s on 16 vCPUs (Intel Xeon).", "melt, quench and vibrations of the glass with PET-MAD, 6 runs (117 atoms): 2,492 to 3,789 s each on 4 vCPUs (AMD EPYC).", "r²SCAN relaxation of the glass in our DFT code, 6 runs (117 atoms): 137 to 521 s each on 16 vCPUs (AMD EPYC, Intel Xeon).", "levels of the glass in our DFT code, once with HSE06 and twice with dielectric-dependent PBE0, 6 runs (117 atoms): 489 to 868 s each on 16 vCPUs (AMD EPYC).", "melt and quench of the insulator on the channel with PET-MAD, 10 runs (247 atoms): 598 to 1,613 s each on 16 vCPUs (AMD EPYC, Intel Xeon).", "r²SCAN relaxation of the stack in our DFT code, 10 runs (247 atoms): 286 to 769 s each on 16 vCPUs (Intel Xeon)."]}